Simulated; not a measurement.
{"formula": "LiNb3O8", "space_group": "Cmcm", "property": "point defect", "of": {"defect": "O vacancy", "site": ["O", "4c", 0, 0.9208, 0.25]}, "method": {"name": "HSE06 supercell at one k-point, with the atoms held where r²SCAN left them after a search in PBEsol, and corrected for its size", "program": "VASP 6.6.1, with our DFT code for the band gap and the permittivities, and pydefect 0.10.1 for the correction", "known_error": "Seven anion vacancies' levels were 0.5 eV from measured ones on average."}, "notes": ["Charges from +2 to 0 were calculated, in a supercell of 72 atoms whose images lie 9.6 Å apart. There, at one mean-value k-point, away from Γ, VASP relaxed eight defect structures with PBEsol, and then, with r²SCAN, the best at each charge that the defect held. A relaxation stops, often at its first step in the second functional, once it is predicted to gain under 4 meV more in the first or 8 meV in the second, and that gain is counted. One that runs out of steps may have up to 50 meV left. The size correction (after Kumagai and Oba) uses a static permittivity of 7 to 22 by axis. Of three sites it is on the one that is lowest at a charge of +2, by 0.36 and 2.08 eV in PBEsol. Its other charges were started only there, and on another site its levels may differ. Of the five sites that O has, only three were calculated.", "In such a compound of Nb, HSE06's gap may be too wide as well as too narrow, and the levels' depths err with it.", "The remaining notes are on the crystal's structure and ground state.", "In a wide-gap oxide of Ti, V, Nb, Ta, Mo or W, the gap in r²SCAN is typically 0 to 15% below the measured edge of absorption, by our tests."], "caution": "Some of these results are doubtful; see the notes after them.", "values": {"host_band_gap_eV": 4.15, "stable_charges": null, "transition_levels": [{"charges": "+2/+1", "above_valence_band_eV": null, "below_conduction_band_eV": null}, {"charges": "+1/0", "above_valence_band_eV": null, "below_conduction_band_eV": null}]}, "structure": {"cell": {"a": 3.804, "b": 20.675, "c": 8.832}, "sites": [["Li", "4c", 0, 0.0139, 0.25], ["Nb", "4c", 0, 0.2596, 0.25], ["Nb", "8f", 0, 0.1274, 0.5562], ["O", "4c", 0, 0.788, 0.25], ["O", "4c", 0, 0.9208, 0.25], ["O", "8f", 0, 0.0645, 0.0746], ["O", "8f", 0, 0.2039, 0.0919], ["O", "8f", 0, 0.3469, 0.0909]], "relaxed_in": "r²SCAN", "starting_structure": "a guess, made by putting other elements into another crystal's structure, and relaxing or resizing it with learned potentials"}, "ground_state": {"method": "r²SCAN", "program": "our DFT code", "energy_above_hull_meV_per_atom": 36, "magnetic_order": "none"}, "notes_on_the_results": {"notes": ["VASP then ran HSE06 on three of the defect's structures and on the perfect cell, with the atoms held. Those are the states that were stable in r²SCAN or might become so, and the hybrid hasn't tested any other charge. The valence-band top is the perfect cell's highest level, moved by r²SCAN's step from its k-point to the true top, and the gap of 4.1 eV is HSE06's by our DFT code.", "As the Fermi level rises through the gap, the defect's charge seems to go from +2 to +1, then 0. (+2/+1) isn't settled: at a charge of +1, the study in r²SCAN, with self-interaction taken out, traps its electron, and the hybrid binds it less than that study does, and by under 0.6 eV if at all, on a structure from that study. Whatever that state's energy, the charges +2 and 0 cross 3.92 eV above the valence-band top and 0.23 eV below the conduction-band bottom. (+1/0) isn't settled: at a charge of +1, the study in r²SCAN, with self-interaction taken out, traps its electron, and the hybrid binds it less than that study does, and by under 0.6 eV if at all, on a structure from that study. The charge of 0 may not be stable at all, since the state at a charge of +1 may lie lower. No negative state was found to be stable in the gap.", "Counting from the valence-band top, the study from r²SCAN's energies, in the same gap, has (+2/+1) at 3.70 eV; (+1/0) unsettled at 3.95 eV. That study's energy at a charge of +1 isn't plain r²SCAN's, whose self-interaction tends to spread a carrier. The trapped electron's energy is taken from its orbital, as calculated in the same structure without that carrier.", "At a charge of +2, its nearest Li (at first 1.92 Å away) moves about 0.15 Å outwards, and its 2 nearest Nb (at first 1.98 Å away) move about 0.35 Å outwards. At a charge of 0, its nearest Li (at first 1.92 Å away) moves by under 0.05 Å on average, and its 2 nearest Nb (at first 1.98 Å away) move by under 0.05 Å on average.", "With self-interaction taken out, the study in r²SCAN traps an electron 0.45 eV from the conduction-band bottom, at a charge of +1. Methods can differ by half an eV or more on such a carrier, even on one structure.", "No run was made at a negative charge, since the search stops where PBEsol shows no level of the defect's own for more electrons, so such a state isn't ruled out.", "These further numbers aren't settled. A state at a charge of +1 isn't counted, since a carrier is bound less than in r²SCAN with its self-interaction taken out. If it is counted, then by HSE06's own states, at +2, +1 and 0, (+2/+1) lies 0.29 eV below the conduction-band bottom, and (+1/0) lies 0.18 eV below the conduction-band bottom. The energy of so spread an electron depends on the cell. At its one k-point, the perfect crystal's lowest empty level lies 0.06 eV above the conduction-band bottom, and the electron gains up to 0.13 eV by exchange with itself.", "The remaining notes are on the crystal's structure and ground state.", "The crystal lies 36 meV per atom above another structure of this formula, a measured one (COD 9015591) in space group P2_1/c."]}, "run_times": {"this_property": ["Our DFT code, r²SCAN single point (24 atoms, 36 k-points): 11 s on 4 vCPUs (AMD EPYC).", "Our DFT code, HSE06 single point with band energies (24 atoms, 36 k-points, bands at 1 k-point): 84 s on 16 vCPUs (AMD EPYC).", "Our DFT code, r²SCAN single point with band energies (24 atoms, 80 k-points, bands at 4 k-points): 22 s on 4 vCPUs (AMD EPYC).", "Our DFT code, r²SCAN DFPT Γ-point phonons, permittivity and Born charges with their ground state (24 atoms, 36 k-points, further k-points of its own for the field's response): 49 s on 16 vCPUs (AMD EPYC).", "pydefect, finite-size charge corrections, 12 runs: 2 to 3 s each on 4 vCPUs, summing to 28 s.", "Its runs, timed or not, include those on the perfect crystal, and the semilocal search for the defect's structures."]}}